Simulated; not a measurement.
{"formula": "Mg5In4", "space_group": "I4/mmm", "property": "optical response and colour of a metal", "method": {"name": "r²SCAN", "program": "dft", "known_error": "In our tests on 21 metals, its reflectance near 633 nm missed the measured one by 4 percentage points in the median, but by 19 to 28 in copper, TiN and AuAl₂, and in an earlier test by 38 in VN."}, "notes": ["The spectrum is that of independent particles, without local fields or spin–orbit coupling. The free electrons' damping isn't calculated, but taken as 0.1 eV. The transitions between bands are smeared by 0.1 eV, and their lifetimes, which would smooth peaks and dips, are left out.", "A reflectance is a flat surface's at normal incidence, and the colour is that of its mirror reflection in daylight. They and ε are means over polarisations. The film is free-standing and has that mean ε, and the sunlight is AM1.5G. The sphere is far smaller than the wavelength, and a value for a range is a mean over photon energy.", "The lowest plasmon is taken as the first energy at which ε₁ rises through zero with an ε₂ under 2, or under 5 if that zero is sharp. The strongest peak of energy loss can lie far higher. Over 8 eV ε₁ often grazes zero, so the plasmon can be many eV wide, and another zero could have counted. Its energy hasn't been tested against measurement."], "values": {"unscreened_plasma_energy_of_free_electrons_eV": 7.58, "least_unscreened_plasma_energy_over_polarisations_eV": 7.34, "polarisation_of_plasmon_and_onset": "none, as they are those of the mean ε", "lowest_plasmon_eV": 11.38, "interband_onset_eV": null, "reflectance_percent": {"450 nm": 89, "550 nm": 88, "633 nm": 87, "650 nm": 86}, "permittivity_at_633_nm": {"ε1": -39, "ε2": 21}, "interband_ε2": {"0.5 eV": 166, "0.75 eV": 87, "1 eV": 55, "1.25 eV": 48, "1.5 eV": 48, "2 eV": 18, "3 eV": 4.5, "5 eV": 0.98}, "plasmonic_quality_−ε1/ε2_at_633_nm": 1.9, "colour_CIELAB": {"L*": 95, "a*": -1, "b*": 0, "C*": 1}, "sunlight_absorbed_by_an_opaque_piece_percent": 13, "daylight_through_a_10_nm_film_percent": 15, "width_of_hyperbolic_range_eV": 0.0, "absorption_of_a_small_sphere_in_water_um2_per_um3": {"400 to 700 nm": 4.5, "700 to 1350 nm": 1.5}, "mean_interband_ε2_from_800_to_2500_nm": 73}, "structure": {"cell": {"a": 9.544, "c": 4.527}, "sites": [["Mg", "2a", 0, 0, 0], ["Mg", "8h", 0.333, 0.333, 0], ["In", "8i", 0.3238, 0, 0]], "relaxed_in": "r²SCAN", "starting_structure": "a calculated one from the Alexandria database"}, "ground_state": {"method": "r²SCAN", "program": "dft", "energy_above_hull_meV_per_atom": 38, "magnetic_order": "none"}, "notes_on_the_results": {"notes": ["The free electrons' plasma energy is 7.58 eV (7.3 across c and 8.0 along c). With the transitions between bands, the lowest plasmon lies at 11.38 eV, where the mean ε₁ rises through zero and ε₂, with the free electrons' part, is 0.09.", "The mean ε₂ of the transitions between bands is already over 1 at 0.3 eV, the lowest energy that is looked at, so no onset is given. A clear window, in which it stays under 1 just above the plasmon, is looked for only where the plasmon lies under 5 eV.", "The absorption of a small sphere of it in water has no strong, clear peak between 0.5 and 5 eV, but rises to 126 μm² per μm³ by 5 eV. The sphere's plasmon needs ε₁ near −3.5 and a small ε₂."]}, "run_times": {"this_property": ["r²SCAN single point with independent-particle optics (9 atoms, 320 k-points, 80-point k-mesh for the optics, 112 bands, k·p interpolation between the k-points): 67 s on 4 vCPUs (AMD EPYC)."]}}